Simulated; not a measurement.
{"formula": "Fr2PoBr6", "space_group": "Fm-3m", "property": "relaxed structure and formation energy", "method": {"name": "r²SCAN+rVV10", "program": "our DFT code", "known_error": "On compounds with a large volume per atom in our tests, it missed measured formation enthalpies by 0.06 eV per atom and volumes by 1.7% on average."}, "notes": ["A learned potential took the relaxation's first steps, and DFT finished it. No distortion of lower symmetry was looked for, except any that an order of spins or orbitals brings, so the crystal may be unstable against one.", "The values with spin–orbit coupling rest on a further run, with no atom moved. All the others leave it out. In our tests on six compounds, our DFT code and VASP differed by 0.01 eV per atom on average in the coupling's effect on the formation energy.", "The hull is built from a list of measured and predicted phases of these elements, in the same method. Most of those were relaxed by a learned potential and then loosely by DFT, which in a few left the potential's cell as it was.", "The density takes Po's mass number as 209.", "Nearly all the compounds of Fr and Po from which the hull is built are copies of like elements' compounds, so a missing competing phase is likelier than usual.", "Polonium and francium have no stable isotopes, so this crystal is radioactive.", "Without spin–orbit coupling, the gap in r²SCAN+rVV10 of a compound of Pb, Bi or Po can be far wider than the real one, as it is in PbTe and Bi₂Te₃.", "With spin–orbit coupling a gap in r²SCAN+rVV10 is usually too narrow, so it needn't be nearer the real one than the gap without."], "values": {"formation_energy_eV_per_atom": -1.308, "energy_above_hull_meV_per_atom": 0, "band_gap_eV": 2.78, "gap_is_direct": false, "least_direct_gap_eV": 3.04, "density_g_per_cm3": 5.59, "volume_Å3_per_atom": 37.42, "magnetic_order": "none", "formation_energy_with_spin_orbit_eV_per_atom": -1.255, "band_gap_with_spin_orbit_eV": 2.01, "least_direct_gap_with_spin_orbit_eV": 2.13, "dimensions_of_bonding": 3, "is_polar": false, "nearest_neighbours_Å": {"Po–Br": 2.77, "Fr–Br": 3.9}, "neighbours": {"Fr": "12 Br at 3.90 Å [FrBr₁₂ cuboctahedron]", "Po": "6 Br at 2.77 Å [PoBr₆ octahedron]", "Br": "1 Po at 2.77 Å and 4 Fr at 3.90 Å"}, "lowest_mixture_of_other_formulas": [{"formula": "PoBr4", "space_group": "Pnnm", "share_of_atoms": 0.556, "formation_energy_eV_per_atom": -0.515, "structure_is_by_analogy": true}, {"formula": "FrBr", "space_group": "Pm-3m", "share_of_atoms": 0.444, "formation_energy_eV_per_atom": -1.992, "structure_is_by_analogy": true}], "energy_above_that_mixture_meV_per_atom": -136}, "structure": {"cell": {"a": 11.044}, "sites": [["Fr", "8c", 0.25, 0.25, 0.25], ["Po", "4a", 0, 0, 0], ["Br", "24e", 0.251, 0, 0]], "relaxed_in": "r²SCAN+rVV10", "before_relaxation": {"source": "a guess, made by putting other elements into another crystal's structure, with its cell estimated from like compounds, by learned potentials and a fit to DFT's volumes", "space_group": "Fm-3m", "cell": {"a": 11.255}, "sites": [["Fr", "8c", 0.25, 0.25, 0.25], ["Po", "4a", 0, 0, 0], ["Br", "24e", 0.24, 0, 0]]}}, "notes_on_the_results": {"notes": ["The formation energy is relative to bcc Fr (a calculated form, as the solid has never been made), simple cubic Po and solid Br₂.", "Another structure of this formula, one built by analogy with a form of Cs₂CeCl₆, in space group P-3m1, lies 22 meV per atom above the crystal.", "The relaxed crystal is itself among the listed phases, one built by analogy.", "No moments survive from a start with parallel spins.", "The band gap is indirect, from W to L. The least direct gap lies at L."]}, "run_times": {"relaxation_and_ground_state": ["The learned potential PET-MAD, first guess at the structure, which DFT may not use (9 atoms): 15 s on 4 vCPUs (Intel Xeon).", "Our DFT code, r²SCAN+rVV10 single point, 2 runs (9 atoms): 10 s (16 k-points) and 23 s (3×3×3 k-mesh, spin-polarised) on 4 vCPUs (Intel Xeon).", "Our DFT code, r²SCAN+rVV10 relaxation (9 atoms, 3×3×3 k-mesh, 7 steps): 59 s on 4 vCPUs (Intel Xeon).", "Our DFT code, r²SCAN+rVV10 relaxation (9 atoms, 5×5×5 k-mesh, 2 steps): 10 s on 16 vCPUs (Intel Xeon).", "Our DFT code, r²SCAN+rVV10 single point with band energies, 2 runs (9 atoms, 3×3×3 k-mesh): 15 s (bands at 22 k-points) and 23 s (bands at 13 k-points) on 4 vCPUs (Intel Xeon).", "Our DFT code, r²SCAN+rVV10+SOC single point with band energies, 2 runs (9 atoms, 16 k-points): 14 s (bands at 9 k-points) and 44 s (with a search for the band edges over many further k-points) on 16 vCPUs (AMD EPYC).", "Together these used 28 vCPU-minutes."]}}